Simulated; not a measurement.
{"formula": "HgCr2Se4", "space_group": "Fd-3m", "property": "sound speeds, the Debye temperature, and rough estimates of the thermal conductivity", "method": {"name": "Christoffel's equation for sound, starting from the crystal as relaxed in vdW-DF2", "program": "VASP 6.6.1", "run_in": "vdW-DF2", "by_quantity": ["Debye temperature, longitudinal speed of sound, transverse speed of sound: vdW-DF2, from the elastic constants"], "in_general": "The elastic constants, from strained cells in the ground state's own method, give the speeds and the Debye temperature. Cahill's model gives the conductivity of a glass, and Slack's formula a rough one for the crystal, with no scattering calculated and the anharmonicity guessed from Poisson's ratio. In our test on 51 measured crystals, with r²SCAN's elastic constants, Slack's was typically off by a factor of 2.6, either way. The ground state's own program gives the stresses. Our own scripts fit the elastic constants to them, and apply the published formulas.", "caveats": ["The ground state's runs didn't search the filling of the open d or f shell, so a state of lower energy, perhaps with a gap, may have been missed."]}, "values": {"longitudinal_sound_speed_of_a_polycrystal_in_km/s": 3.72, "shear_sound_speed_of_a_polycrystal_in_km/s": 1.88, "Debye_mean_of_the_sound_speeds_in_km/s": 2.09, "highest_sound_speed_in_any_direction_in_km/s": 3.94, "lowest_sound_speed_in_any_direction_in_km/s": 1.5, "acoustic_impedance_of_a_polycrystal_in_MRayl": 21.6, "Debye_temperature_from_the_elastic_constants_in_K": 212, "least_lattice_thermal_conductivity_at_300_K_by_Cahill's_model_in_W/(m_K)": 0.46, "lattice_thermal_conductivity_at_300_K_by_Slack's_formula_in_W/(m_K)": null}, "structure": {"origin_choice": 2, "cell": {"a": 11.231}, "sites": [["Hg", "8a", 0.125, 0.125, 0.125], ["Cr", "16d", 0.5, 0.5, 0.5], ["Se", "32e", 0.2667, 0.2667, 0.2667]], "relaxed_in": "vdW-DF2", "starting_structure": "a calculated one from the Materials Project"}, "notes_on_the_results": {"notes": ["Sound, from the elastic constants by VASP's vdW-DF2: in a polycrystal 3.72 km/s lengthwise and 1.88 in shear, from a bulk modulus of 52.8 GPa, a shear modulus of 20.7 GPa and a density of 5.82 g/cm³. Its acoustic impedance is 21.6 MRayl.", "The three waves' speeds in km/s are 3.47, 2.20 and 2.20 along a. Over all directions they range from 1.50 to 3.94.", "Debye temperature: 212 K, from a mean speed of 2.09 km/s, which is over the single crystal's directions and weights the slowest waves most.", "Cahill's model gives 0.46 W/(m K) at 300 K for the conductivity that its lattice would have as a glass, which is roughly the least that it could have.", "In vdW-DF2 it is a metal, whose electrons carry and scatter heat, so Slack's estimate is left out."]}, "run_times": {"this_calculation": ["The learned potential PET-OMat, finite-difference Hessian to precondition DFT's relaxation, 3 runs (14 atoms): 8 s each on 4 vCPUs (Intel Xeon), summing to 24 s.", "VASP, vdW-DF2 relaxation in a fixed cell for the elastic constants, 3 runs (14 atoms, 8×8×8 k-mesh, spin-polarised): from 7.2 min (1 step) to 90 min (4 steps) on 16 vCPUs, summing to 2.6 h.", "Together these used 41 vCPU-hours."]}}